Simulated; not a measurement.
{"formula": "Li3Pb2PaSe6", "space_group": "C2/m", "property": "Bader charges", "method": {"name": "r²SCAN+rVV10, with Bader's analysis of the density", "program": "our DFT code", "known_error": "In our tests on over 100 crystals, our DFT code's and VASP's mean charges of an element differed by 0.01 e in the median, and by about 0.3 e at most, in perchlorates, where our DFT code's match a calculation with all the electrons."}, "notes": ["A Bader charge is not an oxidation state: in a salt it's usually smaller, and in an alloy it also counts how the atoms share the space.", "Our own script averages the atoms' charges, and gives any maximum of the density on a bond between two like atoms of a non-metal or metalloid to those atoms.", "The values leave out spin–orbit coupling.", "The remaining notes are on the crystal's structure and ground state.", "Few compounds of Pa have been made, so a missing competing phase is likelier than usual.", "Without spin–orbit coupling, the gap in r²SCAN+rVV10 of a compound of Pb, Bi or Po can be far wider than the real one, as it is in PbTe and Bi₂Te₃.", "With spin–orbit coupling a gap in r²SCAN+rVV10 is usually too narrow, so it needn't be nearer the real one than the gap without."], "structure": {"cell": {"a": 7.272, "b": 12.708, "c": 6.823, "beta": 110.58}, "sites": [["Li", "2a", 0, 0, 0], ["Li", "4g", 0, 0.3437, 0], ["Pb", "4h", 0, 0.1691, 0.5], ["Pa", "2d", 0, 0.5, 0.5], ["Se", "4i", 0.2729, 0, 0.752], ["Se", "8j", 0.2395, 0.3471, 0.7632]], "relaxed_in": "r²SCAN+rVV10", "starting_structure": "a calculated one from the Alexandria database"}, "values": {"mean_charges_e": {"Li": 0.91, "Pb": 0.96, "Pa": 2.16, "Se": -1.13}, "mean_basin_volumes_Å3": {"Li": 4.2, "Pb": 24.7, "Pa": 20.0, "Se": 35.5}}, "ground_state": {"method": "r²SCAN+rVV10", "program": "our DFT code", "energy_above_hull_meV_per_atom": 11, "magnetic_order": "none"}, "run_times": {"this_property": ["Our DFT code, r²SCAN+rVV10 single point with Bader charges (12 atoms, 135 k-points): 14 s on 16 vCPUs (Intel Xeon)."]}}